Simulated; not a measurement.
{"formula": "Fe3Al5O12", "space_group": "C2/m", "property": "magnetic ground state among collinear orders", "method": {"name": "r²SCAN+U (U = 2.5 eV on Fe)", "program": "dft", "known_error": "On oxides and halides with a U in our tests, it told rightly whether a magnet has a net moment or is an antiferromagnet in 158 of 184, missed measured ordered moments by 0.3 μB on average, and gave an order to 10 of 11 that really have none. Its competing phases and elements may have used any of our builds. Put on one zero, their energies agreed within 0.13 meV per atom in nine of ten, but about one magnetic run in fifty ended in another state."}, "notes": ["The moments are spins alone, and a site's is that within a sphere whose radius is about 0.4 of its atom's shortest bond.", "A label such as Fe1 counts that element's sites, in the structure's order.", "In our tests on oxides, the gap in r²SCAN with a U missed measured ones by 0.5 eV on average, and was about as often too wide as too narrow."], "caution": "Some of these results are doubtful; see the notes after them.", "values": {"magnetic_order": "antiferromagnetic", "kind_of_order_is_decided_in_this_method": true, "net_moment_μB_per_formula_unit": 0.0, "site_moments_μB": {"Fe1": [3.75, -3.75], "Fe2": [3.75, -3.75], "Fe3": [3.77, -3.77], "O1": [0.1, -0.1], "O2": [0.17, -0.17], "O3": [0.09, -0.09], "O4": [0.24, -0.24], "O5": [0.07, -0.07], "O6": [0.09, -0.09], "O7": [0.16, -0.16], "O8": [0.18, -0.18], "O9": [0.11, -0.11]}, "list_of_orders": [{"order": "the ground state's order (spins opposed in none of the Fe1–Fe1 pairs at 3.37 Å, none of the Fe1–Fe2 pairs at 3.43 Å, none of the Fe3–Fe3 pairs at 3.53 Å and all at 3.55 Å)", "energy_meV_per_magnetic_atom": -19.3}, {"order": "spins opposed in none of the Fe1–Fe1 pairs at 3.37 Å, all of the Fe1–Fe2 pairs at 3.43 Å, all of the Fe3–Fe3 pairs at 3.53 Å and half at 3.55 Å", "energy_meV_per_magnetic_atom": -19.1}, {"order": "spins opposed in all of the Fe1–Fe1 pairs at 3.37 Å, none of the Fe1–Fe2 pairs at 3.43 Å, none of the Fe3–Fe3 pairs at 3.53 Å and all at 3.55 Å", "energy_meV_per_magnetic_atom": -18.6}, {"order": "parallel spins", "energy_meV_per_magnetic_atom": 0}]}, "structure": {"cell": {"a": 9.913, "b": 5.716, "c": 13.953, "beta": 90.22}, "sites": [["Fe", "4i", 0.0046, 0, 0.1208], ["Fe", "4i", 0.3294, 0, 0.2063], ["Fe", "4i", 0.3338, 0, 0.4537], ["Al", "4e", 0.25, 0.25, 0], ["Al", "4i", 0.1649, 0, 0.6643], ["Al", "4i", 0.3403, 0, 0.8385], ["Al", "8j", 0.0818, 0.2465, 0.336], ["O", "4i", 0.0005, 0, 0.7401], ["O", "4i", 0.1617, 0, 0.4002], ["O", "4i", 0.1817, 0, 0.9209], ["O", "4i", 0.322, 0, 0.0756], ["O", "4i", 0.3342, 0, 0.595], ["O", "4i", 0.4834, 0, 0.7488], ["O", "8j", 0.0806, 0.2422, 0.5998], ["O", "8j", 0.1026, 0.259, 0.0848], ["O", "8j", 0.2402, 0.2803, 0.2529]], "relaxed_in": "r²SCAN+U (U = 2.5 eV on Fe)", "starting_structure": "a calculated one from the Alexandria database"}, "ground_state": {"method": "r²SCAN+U", "program": "dft", "energy_above_hull_meV_per_atom": 62}, "notes_on_the_results": {"notes": ["By their coarse meshes of k-points, the list's energies can be several meV off.", "Spins are parallel out to 3.53 Å, and opposed in all of the Fe3–Fe3 pairs at 3.55 Å and in all of the Fe1–Fe2 pairs at 3.55 Å. The spins form alternating (010) layers, 2.9 Å apart.", "This is the lowest state found from 43 collinear starts. The list's distances and energies, per Fe, are from rougher runs with fewer k-points, on the structure relaxed from parallel spins. With the full k-points, and relaxed only where that promised a gain, this state lies 19.3 meV per Fe below parallel spins. Relaxing this order promised next to no gain, so its structure is the one to which the parallel start relaxed. The list leaves out further states, from −18.4 up."]}}